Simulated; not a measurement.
{"formula": "Cs2YCuI6", "space_group": "C2/m", "property": "orbital make-up of the electronic states", "method": {"name": "r²SCAN+rVV10, with Löwdin's projections of the states", "program": "our DFT code", "known_error": "In our tests on 61 crystals, our DFT code and VASP agreed within 0.05 eV on a centre and 1 point on a share nine times in ten, but another choice of orbitals often changes a share by 10 to 60% of itself, and typically moves a centre by 0.1 eV, or by 0.3 for an early metal's d and 0.7 for a metal's p."}, "notes": ["Our DFT code projects the states on free atoms' orbitals, made orthogonal by Löwdin's method, and our own script averages over energy, so counts and shares are approximate.", "A shell's centre is the mean energy of the middle 80% of its filled states, over all its element's atoms, and its marks are the means around their 10% and 90% points. Its count includes its share of the bonds, so a formally empty shell has one too.", "Energies are from the valence-band top, and states are counted down to −12 eV, or −17 for Cs 5p, Y 4d and I 5p. A shell may have gaps between its marks, so its centre is a mean and needn't be a level. Weight in a distant band can pull a mark far out, and the centre too.", "The shares of the highest filled and the lowest empty state are means over any states that are degenerate with them. Those within 0.3 eV can differ, since a flatter band nearby can outweigh that state.", "The empty d shell of Cs isn't projected on, so the other atoms' shares take in part of that weight.", "The d shell of Y is wide enough to take in part of the neighbours' states, so its weight in the filled states can be too high.", "These states are calculated without spin–orbit coupling, which would split Cs 5p and I 5p.", "The remaining notes are on the crystal's structure and ground state.", "r²SCAN binds monovalent Cu in halides too weakly against divalent Cu and the metal, by 0.3 to 0.5 eV for each Cu atom in our tests against measurement. So it makes the real CuCl, CuBr and CuI unstable, and halides with less Cu too stable.", "r²SCAN+rVV10 puts Cu's and Ag's filled d levels too high, so such a compound's gap is typically 1 to 2 eV too narrow, and can close."], "caution": "Some of these results are doubtful; see the notes after them.", "values": {"filled_shells": {"Cs 5p": {"electrons_per_atom": 6.0, "centre_eV": -8.2, "lower_mark_eV": -8.2, "upper_mark_eV": -8.2}, "Y 4d": {"electrons_per_atom": 1.8, "centre_eV": null, "lower_mark_eV": null, "upper_mark_eV": -1.3}, "Cu 3d": {"electrons_per_atom": 9.9, "centre_eV": -0.91, "lower_mark_eV": -2.5, "upper_mark_eV": -0.3}, "I 5p": {"electrons_per_atom": 5.5, "centre_eV": -2.27, "lower_mark_eV": -3.6, "upper_mark_eV": -1.1}}, "shares_within_0.3_eV_of_the_valence_band_top_percent": {"Cu 3d": 61, "I 5p": 31, "Y 4d": 3, "the rest": 6}, "shares_within_0.3_eV_of_the_conduction_band_bottom_percent": {"Y 4d": 52, "I 5p": 6, "the rest": 41}, "shares_of_the_highest_filled_state_percent": {"Cu 3d": 56, "I 5p": 39, "the rest": 5}, "shares_of_the_lowest_empty_state_percent": {"Y 4d": 49, "I 5p": 3, "the rest": 48}}, "structure": {"cell": {"a": 10.966, "b": 12.5, "c": 7.997, "beta": 132.03}, "sites": [["Cs", "4g", 0, 0.2554, 0], ["Y", "2c", 0, 0, 0.5], ["Cu", "2d", 0, 0.5, 0.5], ["I", "4h", 0, 0.242, 0.5], ["I", "4i", 0.2005, 0, 0.9981], ["I", "4i", 0.3193, 0, 0.5972]], "relaxed_in": "r²SCAN+rVV10", "starting_structure": "a calculated one from the Alexandria database"}, "ground_state": {"method": "r²SCAN+rVV10", "program": "our DFT code", "energy_above_hull_meV_per_atom": 57, "magnetic_order": "none"}, "notes_on_the_results": {"notes": ["Part of Y 4d lies far down, among the s bands, which pull its lower mark down to −10.9 eV, and can pull its centre too, which comes out at −3.34 eV, so neither is given as a value.", "The highest energy at which Cs 5p holds most of the states is −8.10 eV, and the next band begins 3.10 eV above that.", "The rest of the states lies in shells that aren't named, such as most elements' outer s, or in no orbital, as between the atoms. At the conduction-band bottom it is so large that the named shells are a poor description. Most metals' empty p shells aren't projected on, so their neighbours' counts and shares take in part of that weight."]}, "run_times": {"this_property": ["Our DFT code, r²SCAN+rVV10 single point with density of states (10 atoms, 4×4×4 k-mesh, 9×9×9 k-mesh for the density of states): 82 s on 16 vCPUs (Intel Xeon)."]}}